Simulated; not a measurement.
{"property": "capture of carriers at a defect's level", "host": "bixbyite Y₂O₃", "formula": "Y2O3", "space_group": "Ia-3", "defect": "Sb on a site of Y", "symbol": "Sb_Y", "level": "(+2/+1)", "lies_on": "site 1 of Y's 2 kinds (6 O at a mean 2.28 Å in the crystal)", "series": ["Capture at the levels of Sb_Y in bixbyite Y₂O₃", "Capture at the (+2/+1) level of Sb_Y in bixbyite Y₂O₃, alone and with a neighbouring defect", "Capture at the (+2/+1) level of defects on a site of Y in bixbyite Y₂O₃", "Capture at the (+2/+1) level of Sb on a cation's site, in several hosts"], "method": "Every value is calculated by DFT, and not measured, in our plane-wave PAW DFT code. Each is under its method's name: the screened hybrid HSE06; DD-r²SCAN, which is r²SCAN with a share of 1/ε∞ = 0.267 of unscreened exact exchange; the middle-range hybrid HISS; or plain r²SCAN, whose gap is too narrow. The cell has 160 sites, on r²SCAN's lattice, with one mean-value k-point and smooth cutoffs centred on 510 eV (HSE06 and HISS) and 540 eV (DD-r²SCAN and r²SCAN). Each charge's start came from a search of many sites, shapes and spins in r²SCAN and HSE06. HSE06 relaxed those starts. To find two states that a downhill path joins, one charge's structure is then given the other charge and relaxed. Each method relaxed both states at those spins, and followed each along the line through the minima, with closed shells kept unpolarised. Lower electronic states were searched for at both minima's structures, and not at the other points. The points take a looser SCF tolerance than the default, which moved a test's energy by under 0.2 meV. Where the carrier leaves its orbital on the defect, the difference of the two curves is extended as a straight line. Levels have Kumagai and Oba's correction (Phys. Rev. B 89, 195205), and count from that method's own band edges. The ions beyond the cell are added, as a second vibration that a point charge displaces, to the relaxation energies, Huang–Rhys factors, light, barriers and cross-sections. Cross-sections follow Alkauskas, Yan and Van de Walle (Phys. Rev. B 90, 075202), on each method's anharmonic curves. All take HSE06's electron–phonon coupling with the bands within 26 meV of the edge, uncorrected for the cell's charge, and a point charge's Sommerfeld factor at HSE06's harmonic mean mass. That analysis is by our own code. There is no spin–orbit coupling, dispersion term, vibrational entropy or narrowing of the gap by vibrations.", "lab_check": {"result": "This kind missed most of the marks that were set before it was compared with measurements. Only its levels passed. The figures are HSE06's, mostly for Si, Ge and GaN, and no gate oxide or silicon nitride was checked.", "levels": "Passed in HSE06 and DD-r²SCAN, and missed in the other two. 55 of 57 were found, and missed by 0.13 eV on average (10% of the gap), and by up to 0.67. DD-r²SCAN's missed by 0.13, HISS's by 0.18 and r²SCAN's by 0.28. Differences within a host missed by 0.14 eV, which is 90% of their mean size, though those over 0.2 eV had the right sign in 93% of pairs. The only three in oxides (Ga₂O₃ and ZnO) were all about 0.4 eV too shallow (34 to 71% of their depth). HSE06's gaps of GaN and AlN are 8% too narrow, and the other hybrids' 5 to 16% too wide. Oxides' gaps may be further off.", "relaxation_energies": "Missed. 20 were too large by 0.17 eV on average (53% of the measured mean), as an offset and not a factor, and the other hybrids' were larger still. In GaN about 0.07 eV of that comes from how the measured ones are defined. Changes within a host were good to 28%, and those over 0.1 eV had the right sign in 96% of pairs. Ten phonon energies were 37% too low, largely as they leave out the ions beyond the cell.", "light": "Missed. All 16 energies were too low, by 0.45 eV on average (17%; DD-r²SCAN's missed by 12% and HISS's by 11%) and by up to 1.3 in ZnO, though changes over 0.2 eV within a host all had the right sign. Ten widths in GaN were within 11% on average, but their order was unreliable.", "cross_sections": "Missed badly. 30 of 44 got a value. The 16 that release under three times their relaxation energy were off by a median factor of 10, and by up to 10⁵. The other 14 were off by a median factor of about 6,000, and by up to 10¹⁰ or more, nearly all too low, as were all 7 at attractive centres.", "barriers": "Missed. The cross-sections' own had a value for only 11, which missed by 0.02 eV on average, or as much as their size. Of the 16 classical barriers on the curves, 8 were under 0.1 eV, and the rest were 0.12 to 2.3 eV. So a high barrier or a small cross-section here doesn't show that the real capture is slow."}, "known_error": "A random sample, of 69 levels of 25 defects, was repeated in HSE06 in a cell about twice as large, at one k-point. In gaps over 2 eV the levels moved by 0.3% of the gap on average, the relaxation energies by 1.5% of their mean and the barriers by 5% of theirs. In narrower gaps those were 1.3%, 7% and 27%, the last mostly in a few cases. Cross-sections typically moved under twofold, but at worst by over 10⁵ (in Ge). By the later, fuller set of those repeats, about one in nine distances between the minima, and one in seven Huang–Rhys factors, moved by 10% or more. Searching 26 crossings in all coordinates changed their barriers by about 20% of their mean, and lowered 5 by over 0.1 eV. In a small cell, VASP's HSE06 repeated 172 sums of the two relaxation energies to 0.3% of their mean in the wider gaps, and to 0.5% in the narrower. In one more it ended in another electronic state, and was 55% higher. A barrier that rests on an extended curve is rough. Searching 47 defects again, with three times the random moves, found a state that was over 0.1 eV lower at 5 of their 154 stable charges (3%), all in oxides.", "definitions": "Q is the mass-weighted distance along the straight line from the higher charge's minimum (x = 0) to the lower's (x = 1). A charge's relaxation energy is its energy at the other's structure above its own minimum. Its phonon energy is from the cell's curvature along Q about that minimum, and its Huang–Rhys factor counts the phonons in its relaxation. A barrier on the curves is the least classical energy at which the two states meet, with the carrier at its band's edge. Tunnelling or a crossing off the line can make a real activation energy far lower, and a repulsive centre's field adds to it. Marcus's is (released − λ)²/4λ, for the mean relaxation energy λ, where the two are within twofold. A capture is inverted if it releases more than the final charge's relaxation energy. Light's energies are vertical ones, between the level and that band's edge. They're given where they lie in the gap and both charges keep the carrier on the defect, and don't show that it glows. A width is at half height, for a Gaussian. It takes one vibration along the line for all those in the cell, and so is narrower than they would give wherever soft and stiff ones both take part. A cross-section is for direct capture by many phonons alone, into one final structure, and is the coefficient over √(3kT/m), with the density-of-states mass. It leaves out capture through excited or hydrogen-like states, other vibrations, Auger capture and light, so a real one can be far larger. The carrier is taken to be in its band, though many oxides trap holes by themselves. A host's atom between the sites, with an empty site beside it, has sometimes just swung aside by about 1 Å, with its bonds whole. A small v is a vacancy.", "notes_with_values_in_HSE06_unless_they_name_another_method": ["In this host HSE06 traps a hole with no defect, about 0.13 eV from its band's edge. So a defect binds one only by as much as its level is deeper than that.", "Some of these results are doubtful; see the notes after them."], "band_gap_eV": {"HSE06": 5.66, "DD-r²SCAN": 6.82, "HISS": 6.42, "r²SCAN": 4.67}, "level_above_valence_band_eV": {"HSE06": 3.66, "DD-r²SCAN": 4.54, "HISS": 4.47, "r²SCAN": 2.86}, "distance_between_the_minima_u½Å": {"HSE06": 1.99, "DD-r²SCAN": 2.41, "HISS": 2.32, "r²SCAN": 1.97}, "longest_move_of_an_atom_Å": {"HSE06": 0.22, "DD-r²SCAN": 0.29, "HISS": 0.28, "r²SCAN": 0.22}, "part_of_each_relaxation_energy_from_ions_beyond_the_cell_eV": 0.29, "states": [{"charge": 2, "net_spin_μB": 0, "structure_in_HSE06": "One Sb lies on a 6-fold site of Y, with 6 O at 2.02 Å.", "relaxation_energy_eV": {"HSE06": 1.68, "DD-r²SCAN": 2.02, "HISS": 2.03, "r²SCAN": 1.56}, "phonon_energy_meV": {"HSE06": 60, "DD-r²SCAN": 58, "HISS": 60, "r²SCAN": 58}, "Huang_Rhys_factor": {"HSE06": 27.0, "DD-r²SCAN": 34.0, "HISS": 33.0, "r²SCAN": 26.0}}, {"charge": 1, "net_spin_μB": 1, "structure_in_HSE06": "One Sb lies on a 6-fold site of Y, with 6 O at 2.12 to 2.22 Å.", "relaxation_energy_eV": {"HSE06": 1.27, "DD-r²SCAN": 1.33, "HISS": 1.33, "r²SCAN": 1.14}, "phonon_energy_meV": {"HSE06": 48, "DD-r²SCAN": 43, "HISS": 45, "r²SCAN": 46}, "Huang_Rhys_factor": {"HSE06": 24.0, "DD-r²SCAN": 28.0, "HISS": 27.0, "r²SCAN": 22.0}}], "electron_capture": {"reaction": "Sb_Y(+2) + e⁻ → Sb_Y(+1)", "centre": "attractive", "energy_released_eV": {"HSE06": 2.0, "DD-r²SCAN": 2.27, "HISS": 1.95, "r²SCAN": 1.82}, "barrier_rests_on_an_extended_curve_in": "HSE06, DD-r²SCAN, HISS and r²SCAN", "barrier_on_the_curves_eV": {"DD-r²SCAN": "0.2 to 0.4, by where the extension begins", "HISS": "0.1 to 0.2, by where the extension begins"}, "Marcus's_barrier_eV": {"HSE06": 0.05, "DD-r²SCAN": 0.05, "HISS": 0.01, "r²SCAN": 0.04}, "emitted_light_eV": {"HSE06": 0.73, "DD-r²SCAN": 0.95, "HISS": 0.62, "r²SCAN": 0.67}, "its_width_at_0_K_eV": {"HSE06": 0.5, "DD-r²SCAN": 0.46, "HISS": 0.46, "r²SCAN": 0.48}, "absorbed_light_that_frees_the_carrier_eV": {"HSE06": 3.68, "DD-r²SCAN": 4.29, "HISS": 3.98, "r²SCAN": 3.38}, "doubts_on_the_cross_section": "A value over 8.2e-14 cm² passes what s-wave scattering allows at 300 K, so it only shows that the capture is very fast.", "direct_multiphonon_cross_section_at_300_K_cm²": {"HSE06": 1.6e-13, "r²SCAN": 2.4e-13}, "in_HSE06": {"coupling_eV_per_u½Å": 0.22, "coupling_taken_at": "Sb_Y(+1)", "Sommerfeld_factor_at_300_K": 18.0, "coefficient_at_300_K_cm³_per_s": 2.6e-06, "cross_section_cm²": {"150 K": 2.2e-13, "450 K": 1.8e-13}, "its_activation_energy_near_300_K_eV": 0.0}}, "hole_capture": {"reaction": "Sb_Y(+1) + h⁺ → Sb_Y(+2)", "centre": "repulsive", "energy_released_eV": {"HSE06": 3.66, "DD-r²SCAN": 4.54, "HISS": 4.47, "r²SCAN": 2.86}, "Marcus's_barrier_eV": {"HSE06": 0.81, "DD-r²SCAN": 1.23, "HISS": 1.16, "r²SCAN": 0.42}, "emitted_light_eV": {"HSE06": 1.98, "DD-r²SCAN": 2.52, "HISS": 2.44, "r²SCAN": 1.29}, "its_width_at_0_K_eV": {"HSE06": 0.71, "DD-r²SCAN": 0.73, "HISS": 0.75, "r²SCAN": 0.67}, "absorbed_light_that_frees_the_carrier_eV": {"HSE06": 4.92, "DD-r²SCAN": 5.87, "HISS": 5.8, "r²SCAN": 4.0}, "direct_multiphonon_cross_section_at_300_K_cm²": {"HSE06": "under 1e-24", "DD-r²SCAN": "under 1e-24", "HISS": "under 1e-24", "r²SCAN": 1.8e-22}, "in_HSE06": {"coupling_eV_per_u½Å": 0.0063, "coupling_taken_at": "Sb_Y(+2)", "Sommerfeld_factor_at_300_K": 0.00023}}, "agreement_between_methods": {"the_level_lies": {"in the gap's upper half": "HSE06, DD-r²SCAN, HISS and r²SCAN"}, "the_lower_barrier_on_the_curves_is": {"the electron's": "HSE06 and r²SCAN"}, "the_electron's_capture_is": {"inverted": "HSE06, DD-r²SCAN, HISS and r²SCAN"}, "the_hole's_capture_is": {"inverted": "HSE06, DD-r²SCAN, HISS and r²SCAN"}, "range_of_λ_among_the_hybrids_as_percent_of_its_mean": 13}, "atoms_in_HSE06": {"orbital_that_takes_the_carrier": "By Löwdin's projections at x = 0.5 and one k-point, which can make like atoms differ, it has 32% on Sb1 (mostly s), 7% on O3 (mostly p), 7% on O1 (mostly p), 7% on O6 (mostly p), 5% on O5 (mostly p) and 5% on O4 (mostly p), and 2% on the half of the atoms that is furthest from the defect.", "bonds_and_near_distances_that_change_most_Å_from_+2_to_+1": ["O3–Sb1 2.023 → 2.222", "O1–Sb1 2.023 → 2.221", "O6–Sb1 2.023 → 2.221", "Y2–O3 2.426 → 2.298", "Y1–O1 2.426 → 2.298", "Y3–O6 2.426 → 2.299"], "columns": "atom | place at x = 0, in Å from the defect's middle | move to x = 1, in Å | moments at x = 0 and 1, in μB | Bader charges likewise", "nearest_atoms": ["Sb1 | 0.00 0.00 0.00 | -0.01 -0.01 0.01 | 0.00 0.27 | 3.02 2.43", "O1 | -1.33 -1.28 -0.83 | -0.12 -0.08 -0.17 | 0.00 0.11 | -1.41 -1.42", "O2 | 1.28 -0.83 -1.33 | 0.03 -0.08 -0.06 | 0.00 0.07 | -1.42 -1.42", "O3 | 0.83 -1.33 1.28 | 0.17 -0.12 0.08 | 0.00 0.11 | -1.41 -1.42", "O4 | 1.33 1.28 0.83 | 0.06 0.03 0.08 | 0.00 0.07 | -1.41 -1.42", "O5 | -0.83 1.33 -1.28 | -0.08 0.06 -0.03 | 0.00 0.07 | -1.41 -1.42", "O6 | -1.28 0.83 1.33 | -0.08 0.17 0.12 | 0.00 0.11 | -1.41 -1.42", "Y1 | -2.29 -0.02 -2.67 | -0.01 0.00 0.00 | 0.00 0.01 | 2.24 2.23", "Y2 | 2.67 -2.29 0.02 | -0.01 -0.01 0.00 | 0.00 0.01 | 2.24 2.23", "Y3 | -0.02 2.67 2.29 | 0.00 -0.01 0.01 | 0.00 0.01 | 2.24 2.23"]}, "curves_in_HSE06": {"columns": "x | Q in u½Å | the cell's energy in eV above its own minimum, of Sb_Y(+2) | of Sb_Y(+1). Brackets mark a point that the curve leaves out, as one charge's electrons are changing their state there or before it, and a dash one that wasn't obtained.", "points": ["-1.09 | -2.16 | 2.629 | –", "-0.83 | -1.64 | 1.425 | (3.026)", "-0.56 | -1.12 | 0.623 | (2.138)", "-0.30 | -0.59 | 0.163 | (1.506)", "0.00 | 0.00 | 0.000 | 0.974", "0.25 | 0.50 | 0.101 | 0.587", "0.50 | 0.99 | 0.384 | 0.272", "0.75 | 1.49 | 0.821 | 0.069", "1.00 | 1.99 | 1.387 | 0.000", "1.36 | 2.70 | 2.376 | 0.138", "1.75 | 3.47 | 3.641 | 0.587", "2.17 | 4.32 | 5.106 | 1.378", "2.64 | 5.26 | (6.597) | 2.563"]}, "host_crystal": {"primitive_cell_Å": ["5.3045 5.3045 5.3045", "5.3045 -5.3045 -5.3045", "-5.3045 5.3045 -5.3045"], "supercell_matrix": [[-1, 1, 0], [0, -1, 1], [1, 2, 1]], "nearest_image_Å": 15, "means_over_directions_in_r²SCAN": {"optical_permittivity": 3.75, "static_permittivity": 12.8, "mean_longitudinal_optical_phonon_meV": 74}, "masses_of_one_band_and_valley_in_HSE06": {"electron": {"density_of_states": 0.52, "harmonic_mean": 0.52}, "hole": {"density_of_states": 2.9, "harmonic_mean": 2.5}}}, "notes_on_the_results": {"notes_with_values_in_HSE06_unless_they_name_another_method": ["Sb_Y(+1) is never the lowest charge (a negative U), by at least 0.51 eV: +2 and 0 are equal at 3.14 eV from the valence band's edge."]}, "run_times": ["HSE06 relaxation and search for lower electronic states in our DFT code, 3 runs (160 atoms): 41 to 43 s each on one H100.", "HSE06 in our DFT code: both charges' relaxations, the points of both curves, and the searches for lower electronic states (160 atoms): 250 s on one H100.", "HSE06 relaxation of the perfect supercell, and band edges in the primitive cell, in our DFT code (160 atoms): 20 s on one H200.", "HSE06 electron–phonon couplings with the band edges in our DFT code (160 atoms): 297 s on one H100.", "DD-r²SCAN in our DFT code: both charges' relaxations, the points of both curves, and the searches for lower electronic states (160 atoms): 300 s on one H100.", "DD-r²SCAN relaxation of the perfect supercell, and band edges in the primitive cell, in our DFT code (160 atoms): 20 s on one H200.", "HISS in our DFT code: both charges' relaxations, the points of both curves, and the searches for lower electronic states (160 atoms): 276 s on one H100.", "HISS relaxation of the perfect supercell, and band edges in the primitive cell, in our DFT code (160 atoms): 37 s on one H200.", "r²SCAN in our DFT code: both charges' relaxations, the points of both curves, and the searches for lower electronic states (160 atoms): 946 s on 32 vCPUs (Intel Xeon 6975P-C).", "r²SCAN relaxation of the perfect supercell, and band edges in the primitive cell, in our DFT code (160 atoms): 18 s on 32 vCPUs (AMD EPYC)."]}